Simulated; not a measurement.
{"formula": "Cs4HgAs2", "space_group": "R-3m", "property": "band gap under pressure", "method": {"name": "r²SCAN+rVV10, from cells of slightly less and more volume with the shape and atoms relaxed, at 0 K", "program": "dft", "known_error": "In our tests of r²SCAN on nine mostly stiff crystals without moments, the gap's dE/d ln V was on average 1.0 eV from the measured one and its dE/dP 7 meV per GPa, though a soft crystal's error per GPa can be many times that."}, "notes": ["The slopes leave out spin–orbit coupling, which can change them.", "The remaining notes are on the crystal's structure and ground state.", "Without spin–orbit coupling, a narrow gap in r²SCAN+rVV10 of a compound of Sb, Te, Hg or Tl can be too wide as well as too narrow."], "structure": {"cell": {"a": 6.223, "c": 29.002}, "sites": [["Cs", "6c", 0, 0, 0.2076], ["Cs", "6c", 0, 0, 0.3796], ["Hg", "3a", 0, 0, 0], ["As", "6c", 0, 0, 0.0857]], "relaxed_in": "r²SCAN+rVV10", "starting_structure": "a calculated one, made by putting other elements into a structure from the Materials Project or the Crystallography Open Database and relaxing it with the learned potential PET-OMat"}, "values": {"gap_slope_with_pressure_meV_per_GPa": 126, "gap_slope_with_log_volume_eV": -1.79, "least_direct_gap_slope_with_log_volume_eV": -2.7, "hydrostatic_bulk_modulus_GPa": 14.2}, "ground_state": {"method": "r²SCAN+rVV10", "program": "dft", "energy_above_hull_meV_per_atom": 0, "band_gap_eV": 0.9, "band_gap_with_spin_orbit_eV": 0.89, "magnetic_order": "none"}, "notes_on_the_results": {"notes": ["With 2% less and more volume (steps of 0.02 in ln V), and the shape and atoms relaxed, the pressure changes by +0.30 and −0.27 GPa, which is a bulk modulus of 14.2 GPa. Each 1% of volume changes a by 0.36% and c by 0.27%.", "The r²SCAN+rVV10 gap changes by +35 meV when squeezed and by −36 meV when stretched, so dE/d ln V is −1.79 eV and dE/dP is 126.5 meV per GPa.", "The least direct gap changes by +54 meV when squeezed and by −54 meV when stretched, so its dE/d ln V is −2.70 eV and its dE/dP is 190.4 meV per GPa."]}, "run_times": {"this_property": ["r²SCAN+rVV10 relaxation in a fixed cell, 5 runs (7 atoms, 108 k-points): from 3 s (1 step) to 16 s (2 steps) on 16 vCPUs, summing to 56 s.", "r²SCAN+rVV10 single point with band energies, 3 runs (7 atoms, 108 k-points, bands at 21 k-points): 20 to 25 s each on 4 vCPUs (Intel Xeon), summing to 70 s.", "Together these used 20 vCPU-minutes."]}}